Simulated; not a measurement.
{"formula": "CoBr2", "space_group": "P-3m1", "property": "relaxed structure and ground state", "method": {"name": "revPBE", "program": "dft", "in_general": "The crystal is relaxed with density functional theory in a plane-wave PAW code, using revPBE, a GGA functional, with spin. DFT starts from a learned potential's guess (PET-MAD or PET-OMat) where that lies near the starting structure, and from the starting structure too where the guess goes far. A few collinear magnetic orders are tried wherever a moment survives, and the relaxation keeps the starting symmetry unless such an order lowers it. All this is at 0 K, for perfectly ordered crystals, without zero-point energy, spin–orbit coupling, a Hubbard U or long-range dispersion forces."}, "caution": "Some of these results are doubtful; see the notes after them.", "values": {"volume_Å3_per_atom": 35.65, "density_g_per_cm3": 3.4, "formation_energy_eV_per_atom": -0.321, "band_gap_eV": 0.52, "least_direct_gap_eV": 0.57, "magnetic_order": "antiferromagnetic", "net_spin_moment_μB_per_formula_unit": 0.0, "largest_atomic_spin_moment_μB": 2.48}, "structure": {"cell": {"a": 3.821, "c": 8.459}, "sites": [["Co", "1a", 0, 0, 0], ["Br", "2d", "1/3", "2/3", 0.1671]], "relaxed_in": "revPBE", "starting_structure": "a calculated one from the Materials Project", "before_relaxation": {"space_group": "P-3m1", "cell": {"a": 3.743, "c": 6.413}, "sites": [["Co", "1a", 0, 0, 0], ["Br", "2d", "1/3", "2/3", 0.222]]}}, "measured": ["Measured at an unlisted temperature: a = 3.728 Å and c = 6.169 Å (Wilkinson et al., Physical Review, 1959; COD 9016149). The relaxed volume is 44.0% larger. Only the cell is compared, since that entry's coordinates are uncertain."], "notes_on_the_results": {"notes": ["Relaxed CoBr₂: space group P-3m1, 3 atoms in the primitive cell, 35.65 Å³ per atom, 3.40 g/cm³", "Neighbours: Co has 6 Br at 2.62 Å [CoBr₆ octahedron, angles 86 to 94°]. Br has 3 Co at 2.62 Å. The shortest Co–Co distance is 3.82 Å.", "The strongest bonds, judged by their lengths, form layers, and the shortest contact between those is Br–Br at 6.05 Å.", "DFT ends in this structure from a learned potential's guess, which lay near the starting structure.", "Formation energy: −0.321 eV per atom, from ferromagnetic hcp Co (space group P6_3/mmc) and solid Br₂ (space group Cmce).", "Magnetism: antiferromagnetic, with no net moment. Spins are opposed in 2/3 of the Co–Co pairs at 3.82 Å. The moments within atomic spheres, whose radii are about 0.4 of each atom's shortest bond and so grow with it, are Co ±2.48, Br ±0.05 μB.", "This is the lowest state found from 12 collinear starts. On the structure relaxed from parallel spins, rougher runs with fewer k-points give the states these energies in meV per Co, by the share of Co–Co pairs that are opposed: none at 3.81 Å, none at 6.60 Å and all at 8.46 Å, −0.1; none at 3.81 Å, none at 6.60 Å and half at 8.46 Å, 0.0; this order (2/3 at 3.81 Å, 1/3 at 6.60 Å and all at 8.46 Å), 0.0; parallel, 0. With each relaxed and with the full k-points, this state lies 1.1 meV per Co below parallel spins. The order that is lowest in the list ends 1.1 meV per Co above this one. The list leaves out further states, from +5.4 up.", "This order strains the crystal by up to 0.2% and shifts atoms by up to 0.01 Å, which is averaged out in the structure above.", "Band gap (revPBE): 0.52 eV, indirect. The least direct gap is 0.57 eV. That is in the zone of the magnetic cell, which is 4 times as large as the crystal's primitive cell and folds its bands."], "on_the_method": {"caveats": ["Its layers, chains or molecules are all but unbound in this functional, so its volume probably depends on where the relaxation stopped."]}}, "run_times": {"this_calculation": ["revPBE single point, 16 runs: from 1 s (3 atoms, 144 k-points, light settings) to 38 s (12 atoms, 48 k-points, spin-polarised, light settings) on 4 vCPUs (Intel Xeon), summing to 2.7 min.", "revPBE relaxation, 4 runs (3 atoms, spin-polarised): from 8 s (243 k-points, 2 steps) to 83 s (288 k-points, 21 steps) on 4 vCPUs (Intel Xeon), summing to 2.0 min.", "revPBE relaxation, 3 runs (spin-polarised): from 17 s (6 atoms, 288 k-points, 2 steps) to 27 s (12 atoms, 48 k-points, 6 steps) on 16 vCPUs (Intel Xeon), summing to 68 s.", "revPBE single point with band energies, 2 runs (12 atoms, 144 k-points, spin-polarised): 27 s (bands at 79 k-points) and 45 s (bands at 13 k-points) on 16 vCPUs (Intel Xeon).", "Together these used 56 vCPU-minutes."]}}